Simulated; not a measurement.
{"formula": "C12H24Br2CaN6O7", "space_group": "C2", "property": "orbital make-up of the electronic states", "method": {"name": "r²SCAN+rVV10, with Löwdin's projections of the states", "program": "our DFT code", "known_error": "In our tests on 61 crystals, our DFT code and VASP agreed within 0.05 eV on a centre and 1 point on a share nine times in ten, but another choice of orbitals often changes a share by 10 to 60% of itself, and typically moves a centre by 0.1 eV, or by 0.3 for an early metal's d and 0.7 for a metal's p."}, "notes": ["Our DFT code projects the states on free atoms' orbitals, made orthogonal by Löwdin's method, and our own script averages over energy, so counts and shares are approximate.", "A shell's centre is the mean energy of the middle 80% of its filled states, over all its element's atoms, and its marks are the means around their 10% and 90% points. Its count includes its share of the bonds, so a formally empty shell has one too.", "What a shell has below the lowest energy that is counted, as in the 2s bands of N, O and F, is left out, so its count can be short.", "Energies are from the valence-band top, and states are counted down to −12 eV. A shell may have gaps between its marks, so its centre is a mean and needn't be a level. Weight in a distant band can pull a mark far out, and the centre too.", "The shares of the highest filled and the lowest empty state are means over any states that are degenerate with them. Those within 0.3 eV can differ, since a flatter band nearby can outweigh that state.", "The rest of the states lies in shells that aren't named, such as most elements' outer s, or in no orbital, as between the atoms. Most metals' empty p shells aren't projected on, so their neighbours' counts and shares take in part of that weight.", "The empty d shell of Ca is projected on for the shares, and not for the counts.", "The d shell of Ca is wide enough to take in part of the neighbours' states, so its weight in the filled states can be too high.", "These states are calculated without spin–orbit coupling, which would split Br 4p.", "The remaining notes are on the crystal's structure and ground state.", "The gap in r²SCAN+rVV10 is typically 20 to 30% too narrow, by our tests."], "structure": {"cell": {"a": 20.806, "b": 5.025, "c": 10.994, "beta": 116.54}, "sites": [["Ca", "2a", 0, 0.0146, 0], ["C", "4c", 0.0744, 0.5194, 0.9181], ["C", "4c", 0.099, 0.39, 0.8201], ["C", "4c", 0.1791, 0.325, 0.8983], ["C", "4c", 0.2107, 0.2025, 0.8143], ["C", "4c", 0.2244, 0.9172, 0.6811], ["C", "4c", 0.2305, 0.7824, 0.2018], ["O", "2b", 0, 0.9662, 0.5], ["O", "4c", 0.0603, 0.7636, 0.9036], ["O", "4c", 0.0727, 0.3703, 0.008], ["O", "4c", 0.0903, 0.9436, 0.226], ["N", "4c", 0.0858, 0.5706, 0.7049], ["N", "4c", 0.1832, 0.9729, 0.7408], ["N", "4c", 0.2229, 0.5986, 0.2864], ["H", "4c", 0.0331, 0.0832, 0.4856], ["H", "4c", 0.0341, 0.6406, 0.6613], ["H", "4c", 0.0685, 0.2072, 0.7794], ["H", "4c", 0.0791, 0.7987, 0.2724], ["H", "4c", 0.0991, 0.0962, 0.2868], ["H", "4c", 0.0934, 0.4761, 0.6292], ["H", "4c", 0.1207, 0.7386, 0.7316], ["H", "4c", 0.1839, 0.1915, 0.9805], ["H", "4c", 0.1832, 0.5956, 0.316], ["H", "4c", 0.1934, 0.9454, 0.1607], ["H", "4c", 0.2083, 0.5067, 0.9456], ["H", "4c", 0.2173, 0.7507, 0.6142], ["Br", "4c", 0.0981, 0.4331, 0.4187]], "relaxed_in": "r²SCAN+rVV10", "starting_structure": "a measured one from the Crystallography Open Database"}, "values": {"filled_shells": {"C 2p": {"electrons_per_atom": 2.6, "centre_eV": -5.35, "lower_mark_eV": -9.5, "upper_mark_eV": -0.8}, "O 2p": {"electrons_per_atom": 4.9, "centre_eV": -3.69, "lower_mark_eV": -7.8, "upper_mark_eV": -1.0}, "N 2p": {"electrons_per_atom": 3.7, "centre_eV": -5.87, "lower_mark_eV": -9.9, "upper_mark_eV": -1.7}, "H 1s": {"electrons_per_atom": 0.5, "centre_eV": -6.7, "lower_mark_eV": -9.9, "upper_mark_eV": -3.5}, "Br 4p": {"electrons_per_atom": 5.6, "centre_eV": -1.19, "lower_mark_eV": -1.8, "upper_mark_eV": -1.0}}, "shares_within_0.3_eV_of_the_valence_band_top_percent": {"C 2p": 87, "N 2p": 5, "O 2p": 4, "H 1s": 2, "Br 4p": 2, "the rest": 1}, "shares_within_0.3_eV_of_the_conduction_band_bottom_percent": {"C 2p": 48, "N 2p": 19, "O 2p": 10, "H 1s": 9, "Ca 3d": 2, "the rest": 12}, "shares_of_the_highest_filled_state_percent": {"C 2p": 87, "N 2p": 5, "O 2p": 3, "Br 4p": 2, "H 1s": 2, "the rest": 1}, "shares_of_the_lowest_empty_state_percent": {"H 1s": 38, "C 2p": 14, "O 2p": 5, "N 2p": 4, "Ca 3d": 1, "the rest": 37}}, "ground_state": {"method": "r²SCAN+rVV10", "program": "our DFT code", "energy_above_hull_meV_per_atom": 126, "magnetic_order": "none"}, "run_times": {"this_property": ["Our DFT code, r²SCAN+rVV10 single point with density of states, 2 runs (52 atoms, 75 k-points, 864-point k-mesh for the density of states): 4.4 to 4.6 min each on 16 vCPUs (AMD EPYC).", "Of these, the runs added for the analysis of the shells (methods run: r²SCAN+rVV10) used 74 vCPU-minutes.", "Of these, the runs added for the analysis of the band edges (methods run: r²SCAN+rVV10) used 70 vCPU-minutes.", "A calculation may also rest on runs that weren't added for it."]}}